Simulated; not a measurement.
{"formula": "Eu2NiH6", "space_group": "I4/mmm", "property": "relaxed structure and formation energy", "method": {"name": "r²SCAN", "program": "dft", "known_error": "On compounds other than oxides and halides in our tests, it missed measured formation enthalpies by 0.06 eV per atom and volumes by 1.6% on average. Its competing phases and elements may have used any of our builds. Put on one zero, their energies agreed within 0.13 meV per atom in nine of ten, but about one magnetic run in fifty ended in another state."}, "notes": ["A learned potential took the relaxation's first steps, and DFT finished it. No distortion of lower symmetry was looked for, except any that an order of spins or orbitals brings, so the crystal may be unstable against one.", "The hull is built from a list of measured and predicted phases of these elements, in the same method. Most of those were relaxed by a learned potential and then loosely by DFT, which in a few left the potential's cell as it was.", "In our tests the cohesive energies of 22 transition metals missed by 0.4 eV per atom on average, and a compound carries its elements' errors in proportion.", "The states at the Fermi level are averaged over about 0.1 eV.", "The formation energy leaves out zero-point energy, which matters with so much hydrogen.", "A label such as H1 counts that element's sites, in the structure's order.", "r²SCAN puts Eu's filled 4f levels too high, which narrows the gap of a compound of divalent Eu or closes it, and its volume can be 5% too small.", "r²SCAN can choose the wrong magnetic order in a metal."], "structure": {"cell": {"a": 3.641, "c": 13.509}, "sites": [["Eu", "4e", 0, 0, 0.3587], ["Ni", "2a", 0, 0, 0], ["H", "4c", 0, 0.5, 0], ["H", "4d", 0, 0.5, 0.25], ["H", "4e", 0, 0, 0.116]], "relaxed_in": "r²SCAN", "before_relaxation": {"source": "a calculated one, made by putting other elements into a structure from the Materials Project or the Crystallography Open Database and relaxing it with the learned potential PET-OMat", "space_group": "I4/mmm", "cell": {"a": 3.64, "c": 13.556}, "sites": [["Eu", "4e", 0, 0, 0.3584], ["Ni", "2a", 0, 0, 0], ["H", "4c", 0, 0.5, 0], ["H", "4d", 0, 0.5, 0.25], ["H", "4e", 0, 0, 0.1178]]}}, "values": {"formation_energy_eV_per_atom": -0.578, "energy_above_hull_meV_per_atom": 0, "cohesive_energy_eV_per_atom": 3.14, "band_gap_eV": 0.0, "states_at_fermi_level_per_eV_per_atom": 0.56, "unenhanced_sommerfeld_coefficient_mJ_per_K2_per_mol_of_atoms": 1.32, "density_g_per_cm3": 6.84, "volume_Å3_per_atom": 9.95, "magnetic_order": "ferromagnetic", "kind_of_order_is_decided_in_this_method": true, "net_moment_μB_per_formula_unit": 13.79, "dimensions_of_bonding": 3, "is_polar": false, "nearest_neighbours_Å": {"Ni–H": 1.57, "Eu–H": 2.34}, "neighbours": {"Eu": "12 H (4 at 2.34, 4 at 2.60 and 4 at 2.64 Å), 4 Ni at 3.21 Å and 4 Eu at 3.64 Å [EuH₁₂ cuboctahedron]", "Ni": "6 H (2 at 1.57 and 4 at 1.82 Å) and 8 Eu at 3.21 Å [NiH₆ octahedron, uneven bonds]", "H1": "2 Ni at 1.82 Å (180° apart) and 4 Eu at 2.64 Å", "H2": "4 Eu at 2.34 Å", "H3": "1 Ni at 1.57 Å and 4 Eu at 2.60 Å"}, "shortest_distances_of_other_pairs_Å": {"Ni–Ni": 3.64}, "lowest_mixture_of_other_formulas": [{"formula": "EuNiH4", "space_group": "Cmcm", "share_of_atoms": 0.667, "formation_energy_eV_per_atom": -0.473, "structure_is_from": "Alexandria"}, {"formula": "EuH2", "space_group": "Pnma", "share_of_atoms": 0.333, "formation_energy_eV_per_atom": -0.683, "structure_is_from": "the Materials Project"}], "energy_above_that_mixture_meV_per_atom": -35}, "notes_on_the_results": {"notes": ["Through its 12 H, Eu shares faces with 5 Eu and 4 Ni, edges with 4 Eu, and corners with 8 Eu. Through its 6 H, Ni shares faces with 8 Eu, and corners with 4 Ni (Ni–H–Ni 180°).", "The formation energy is relative to distorted bcc Eu (antiferromagnetic in r²SCAN), ferromagnetic fcc Ni and H₂ molecules.", "Another structure of this formula, one built by analogy with a form of Sr₂PtH₆, in space group Cmce, lies 1 meV per atom below the crystal, which counts as a tie, and has nearly the same volume."]}, "run_times": {"relaxation_and_ground_state": ["r²SCAN single point, 10 runs (spin-polarised): from 10 s (9 atoms, 400 k-points, light settings) to 27 s (9 atoms, 1,024 k-points) on 4 vCPUs (Intel Xeon), summing to 2.7 min.", "r²SCAN single point, 7 runs (spin-polarised): from 11 s (18 atoms, 200 k-points, light settings) to 39 s (36 atoms, 128 k-points, light settings) on 16 vCPUs, summing to 2.0 min.", "r²SCAN relaxation, 4 runs (spin-polarised): from 13 s (9 atoms, 400 k-points, 6 steps) to 24 s (18 atoms, 512 k-points, 5 steps) on 16 vCPUs (Intel Xeon), summing to 65 s.", "r²SCAN single point with band energies (9 atoms, 1,024 k-points, bands at 223 k-points, spin-polarised): 16 s on 16 vCPUs (Intel Xeon).", "Together these used 64 vCPU-minutes."]}}